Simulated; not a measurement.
{"formula": "Rb3AlCl6", "space_group": "P2_1/c", "property": "relaxed structure and formation energy", "method": {"name": "r²SCAN+rVV10", "program": "dft"}, "notes": ["A learned potential took the relaxation's first steps, and DFT finished it. No distortion of lower symmetry was looked for, except any that an order of spins or orbitals brings, so the crystal may be unstable against one.", "The hull is built from a list of measured and predicted phases of these elements, in the same method. Most of those were relaxed by a learned potential and then loosely by DFT, which in a few left the potential's cell as it was.", "A label such as Rb1 counts that element's sites, in the structure's order.", "The formation energy is relative to bcc Rb, fcc Al and Cl₂ molecules.", "The gap of a halide in r²SCAN+rVV10 is typically 25 to 35% too narrow, by our tests."], "structure": {"cell": {"a": 7.296, "b": 7.681, "c": 12.832, "beta": 124.59}, "sites": [["Rb", "2a", 0, 0, 0], ["Rb", "4e", 0.2742, 0.0666, 0.7529], ["Al", "2d", 0.5, 0, 0.5], ["Cl", "4e", 0.2045, 0.0214, 0.2881], ["Cl", "4e", 0.2752, 0.662, 0.0401], ["Cl", "4e", 0.3869, 0.2408, 0.0452]], "relaxed_in": "r²SCAN+rVV10", "before_relaxation": {"source": "a calculated one from the Alexandria database", "space_group": "P2_1/c", "cell": {"a": 7.543, "b": 7.826, "c": 13.115, "beta": 124.81}, "sites": [["Rb", "2a", 0, 0, 0], ["Rb", "4e", 0.2689, 0.0603, 0.7503], ["Al", "2d", 0.5, 0, 0.5], ["Cl", "4e", 0.2028, 0.0289, 0.2917], ["Cl", "4e", 0.2879, 0.6673, 0.0416], ["Cl", "4e", 0.3918, 0.2486, 0.052]]}}, "values": {"formation_energy_eV_per_atom": -2.15, "energy_above_hull_meV_per_atom": 26, "cohesive_energy_eV_per_atom": 3.56, "band_gap_eV": 5.47, "gap_is_direct": false, "least_direct_gap_eV": 5.56, "density_g_per_cm3": 2.78, "volume_Å3_per_atom": 29.6, "magnetic_order": "none", "dimensions_of_bonding": 3, "is_polar": false, "nearest_neighbours_Å": {"Al–Cl": 2.33, "Rb–Cl": 3.11}, "neighbours": {"Rb1": "6 Cl (2 at 3.11 and 4 at 3.14 Å) [RbCl₆ octahedron]", "Rb2": "8 Cl at 3.25 to 3.69 Å [1 more Cl at 4.18 Å]", "Al": "6 Cl (2 at 2.33, 2 at 2.34 and 2 at 2.35 Å) [AlCl₆ octahedron]", "Cl1": "1 Al at 2.33 Å and 3 Rb (1 at 3.11, 1 at 3.28 and 1 at 3.29 Å)", "Cl2": "1 Al at 2.34 Å and 4 Rb at 3.14 to 3.69 Å", "Cl3": "1 Al at 2.35 Å and 4 Rb at 3.14 to 3.61 Å"}, "lowest_mixture_of_other_formulas": [{"formula": "RbAlCl4", "space_group": "Pnma", "share_of_atoms": 0.6, "formation_energy_eV_per_atom": -2.105, "structure_is_from": "the Materials Project"}, {"formula": "RbCl", "space_group": "Pm-3m", "share_of_atoms": 0.4, "formation_energy_eV_per_atom": -2.282, "structure_is_from": "the Materials Project"}], "energy_above_that_mixture_meV_per_atom": 26}, "notes_on_the_results": {"notes": ["The RbCl in the mixture lies 5 meV per atom below its usual form, which is in space group Fm-3m (COD 9009736).", "Another structure of this formula, one from the Materials Project in space group Fm-3m, lies 25 meV per atom above the crystal.", "No moments survive from a start with parallel spins.", "The band gap is indirect, from the zone-boundary point k = (0, 0.5, 0.5) to Γ. The least direct gap lies at Γ. Here k is in the reciprocal axes of the conventional cell."], "on_the_method": {"known_error": "On compounds with a large volume per atom in our tests, it missed measured formation enthalpies by 0.06 eV per atom and volumes by 1.7% on average. Its competing phases and elements may have used any of our builds. Put on one zero, their energies agreed within 0.13 meV per atom in nine of ten, but about one magnetic run in fifty ended in another state."}}, "run_times": {"relaxation_and_ground_state": ["The learned potential PET-MAD, first guess at the structure, which DFT may not use (20 atoms): 16 s on 4 vCPUs (AMD EPYC).", "r²SCAN+rVV10 single point, 2 runs (20 atoms): 10 s (18 k-points, spin-polarised) and 20 s (72 k-points) on 16 vCPUs (Intel Xeon).", "r²SCAN+rVV10 relaxation (20 atoms, 18 k-points, 5 steps): 11 s on 16 vCPUs (Intel Xeon).", "r²SCAN+rVV10 single point with band energies, 2 runs (20 atoms, 24 k-points): 17 s (bands at 35 k-points) and 29 s (bands at 54 k-points) on 16 vCPUs (Intel Xeon).", "Together these used 24 vCPU-minutes."]}}